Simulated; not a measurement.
{"formula": "C9H7ClF3NO4S", "space_group": "P-1", "property": "effective masses", "method": {"name": "r²SCAN+rVV10 without spin–orbit coupling or phonons, as the bare bands' conductivity masses, averaged over each edge's carriers at 300 K", "program": "The DFT code and BoltzTraP2 26.3.1"}, "notes": ["A carrier's mass is the harmonic mean over directions.", "The distance to the next band is the least at one k-point, among the states within 0.1 eV of the edge.", "A density-of-states mass gives the effective density of states at 300 K, and can lie under the conductivity mass where a band isn't parabolic.", "Values are capped at 50 mₑ. A heavier mass is only rough, and the interpolation's noise can make it far too light.", "Coordinates of k are in the reciprocal axes of the conventional cell.", "The remaining notes are on the crystal's structure and ground state.", "In a crystal of molecules, the gap in r²SCAN+rVV10 was typically 35 to 45% narrower than by G₀W₀ in our tests."], "values": {"electron_mass_mₑ": 4.0, "electron_masses_by_direction_mₑ": {"at 17° from a": 1.9, "at 17° from the normal to the ac plane": 5.4, "at 4° from the normal to the ab plane": 32}, "electron_density_of_states_mass_mₑ": 4.1, "effective_density_of_conduction_states_at_300_K_per_cm3": 2.1e+20, "conduction_bottom_at": "zone-boundary point k = (0.5, 0.5, 0.5)", "distance_to_the_next_conduction_band_eV": 0.0, "hole_mass_mₑ": 9.7, "hole_masses_by_direction_mₑ": {"along a": 3.5, "at 8° from b": 47, "at 4° from the normal to the ab plane": "over 50"}, "hole_density_of_states_mass_mₑ": 7.6, "effective_density_of_valence_states_at_300_K_per_cm3": 5.2e+20, "valence_top_at": "zone-boundary point k = (0.5, 0.5, 0.5)", "distance_to_the_next_valence_band_eV": 0.16}, "structure": {"cell": {"a": 5.028, "b": 9.724, "c": 11.625, "alpha": 83.69, "beta": 86.84, "gamma": 84.62}, "sites": [["C", "2i", 0.0044, 0.3647, 0.3335], ["C", "2i", 0.023, 0.461, 0.2264], ["C", "2i", 0.029, 0.8152, 0.4631], ["C", "2i", 0.1458, 0.2884, 0.5262], ["C", "2i", 0.1649, 0.3775, 0.4255], ["C", "2i", 0.1766, 0.7392, 0.6553], ["C", "2i", 0.1895, 0.8287, 0.5534], ["C", "2i", 0.2692, 0.9729, 0.8654], ["C", "2i", 0.2541, 0.6344, 0.12], ["H", "2i", 0.0459, 0.8839, 0.3839], ["H", "2i", 0.0911, 0.716, 0.1249], ["H", "2i", 0.3015, 0.458, 0.4172], ["H", "2i", 0.2414, 0.5839, 0.0416], ["H", "2i", 0.3288, 0.9077, 0.543], ["H", "2i", 0.3215, 0.6602, 0.8113], ["H", "2i", 0.4472, 0.6747, 0.1235], ["O", "2i", 0.1375, 0.5263, 0.8506], ["O", "2i", 0.2338, 0.5343, 0.2208], ["O", "2i", 0.3024, 0.2003, 0.1351], ["O", "2i", 0.408, 0.0484, 0.3186], ["N", "2i", 0.3423, 0.7428, 0.748], ["S", "2i", 0.5128, 0.8632, 0.7815], ["Cl", "2i", 0.3376, 0.3091, 0.6418], ["F", "2i", 0.0622, 0.0229, 0.8018], ["F", "2i", 0.1811, 0.8969, 0.9595], ["F", "2i", 0.3878, 0.0787, 0.8968]], "relaxed_in": "r²SCAN+rVV10", "starting_structure": "a measured one from the Crystallography Open Database"}, "ground_state": {"method": "r²SCAN+rVV10", "program": "dft", "energy_above_hull_meV_per_atom": 292, "magnetic_order": "none"}, "notes_on_the_results": {"notes": ["Holes, whose edge lies at the zone-boundary point k = (0.5, 0.5, 0.5): 3.51 mₑ along a, 47.4 at 8° from b and 510 at 4° from the normal to the ab plane, with a harmonic mean of 9.74. Their density-of-states mass, with all bands and valleys, is 7.59 mₑ. At the edge's own wavevector, the next band lies 0.21 eV lower. Among the states within 0.1 eV of the edge, that vertical distance falls to about 0.16 eV.", "The remaining notes are on the crystal's structure and ground state.", "Its volume ends 9% smaller than in the measured structure from which it began. The calculation leaves out thermal and zero-point expansion."], "on_the_method": {"known_error": "We have no test on crystals of molecules or on bands as narrow as its electrons' and holes', whose masses depend strongly on the functional, and whose real carriers often hop as small polarons."}}, "run_times": {"this_property": ["r²SCAN+rVV10 single point with band energies, 5 runs (52 atoms, 16 k-points): from 24 s (bands at 50 k-points) to 86 s (bands at 320 k-points) on 16 vCPUs (Intel Xeon), summing to 3.7 min.", "BoltzTraP2, band interpolation and Boltzmann transport (52 atoms, 4 bands, 254 irreducible k-points): 4 s on 4 vCPUs (Intel Xeon).", "Together these used 59 vCPU-minutes."]}}